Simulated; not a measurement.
{"formula": "Ba4ZrTi3O12", "space_group": "R-3m", "property": "Seebeck coefficient against doping and temperature", "of": {"carriers": "holes"}, "method": {"name": "Boltzmann equation at a constant relaxation time, on r²SCAN's bands with spin–orbit coupling", "program": "The DFT code and BoltzTraP2 26.3.1", "known_error": "In our only tests with gaps over 1 eV in r²SCAN, on three oxides and TiCoSb, whose gaps reach 2.2 eV, it fell short of all 14 measured coefficients, typically by a third. Our checks add no k-points between the lines that a note describes, so a value can occasionally be off by several times what they show, above all where many bands cross near an edge, as in a supercell."}, "notes": ["Each mass is that of one parabolic band with as many holes and the same conductivity or Seebeck coefficient.", "The values without an axis are for grains of all orientations side by side.", "While one sign of carrier conducts, the coefficient depends on how the relaxation time changes with energy, and not on its length. The second set of values has scattering in proportion to the density of states, which in doped crystals missed measurements by more, nearly always falling short, and sometimes had the wrong sign.", "Doping only moves the Fermi level in the static crystal's bands, which is crude at 10²¹ per cm³. Phonon drag and polarons are left out, and whether the crystal can be so doped or so heated isn't calculated.", "The remaining notes are on the crystal's structure and ground state.", "The gap in r²SCAN is typically 20 to 30% too narrow, by our tests."], "caution": "Some of these results are doubtful; see the notes after them.", "values": {"net_doping_per_cm3": [1e+18, 1e+19, 1e+20, 1e+21], "seebeck_coefficient_microvolt_per_K": {"300 K": [640, 442, 247, 87], "600 K": [735, 536, 340, 163], "900 K": [792, 594, 396, 208]}, "seebeck_coefficient_with_scattering_by_density_of_states_microvolt_per_K": {"300 K": [600, 402, 210, 41], "600 K": [676, 478, 281, 95], "900 K": [727, 529, 331, 142]}, "seebeck_coefficient_by_axis_microvolt_per_K": {"a": {"300 K": [646, 448, 253, 89], "600 K": [738, 540, 343, 164], "900 K": [792, 594, 396, 206]}, "c": {"300 K": [596, 398, 203, 53], "600 K": [696, 498, 303, 147], "900 K": [787, 589, 394, 223]}}, "conductivity_over_relaxation_time_1e18_per_ohm_m_s": {"300 K": [0.0081, 0.081, 0.8, 6.9], "600 K": [0.0069, 0.069, 0.68, 6.2], "900 K": [0.0058, 0.058, 0.57, 5.3]}, "conductivity_over_relaxation_time_by_axis_1e18_per_ohm_m_s": {"a": {"300 K": [0.011, 0.11, 1.1, 9.6], "600 K": [0.0095, 0.095, 0.94, 8.6], "900 K": [0.008, 0.08, 0.79, 7.4]}, "c": {"300 K": [0.003, 0.03, 0.27, 1.4], "600 K": [0.0018, 0.018, 0.17, 1.2], "900 K": [0.0013, 0.013, 0.13, 1.1]}}, "fermi_level_below_the_valence_band_top_eV": {"300 K": [-0.13, -0.07, -0.01, 0.1], "600 K": [-0.32, -0.2, -0.08, 0.07], "900 K": [-0.53, -0.36, -0.17, 0.02]}, "conductivity_mass_in_electron_masses": {"300 K": [3.5, 3.5, 3.5, 4.1], "600 K": [4.1, 4.1, 4.1, 4.6], "900 K": [4.9, 4.9, 4.9, 5.3]}, "seebeck_mass_in_electron_masses": {"300 K": [3.1, 3.1, 3.1, 3.1], "600 K": [3.2, 3.2, 3.3, 3.4], "900 K": [3.4, 3.4, 3.4, 3.4]}, "highest_power_factor_over_relaxation_time_1e10_W_per_m_K2_s": {"300 K": 5.9, "600 K": 16, "900 K": 23}, "doping_at_that_power_factor_per_cm3": {"300 K": 3e+20, "600 K": 1e+21, "900 K": 1e+21}, "seebeck_coefficient_at_that_power_factor_microvolt_per_K": {"300 K": 156, "600 K": 163, "900 K": 208}, "gap_of_these_bands_eV": 2.55}, "structure": {"cell": {"a": 5.836, "c": 28.728}, "sites": [["Ba", "6c", 0, 0, 0.1321], ["Ba", "6c", 0, 0, 0.28], ["Zr", "3a", 0, 0, 0], ["Ti", "3b", 0, 0, 0.5], ["Ti", "6c", 0, 0, 0.4076], ["O", "18h", 0.1496, 0.8504, 0.4568], ["O", "18h", 0.1633, 0.8367, 0.6249]], "relaxed_in": "r²SCAN", "starting_structure": "a calculated one from the Open Quantum Materials Database"}, "ground_state": {"method": "r²SCAN", "program": "dft", "energy_above_hull_meV_per_atom": 25, "magnetic_order": "none"}, "notes_on_the_results": {"notes": ["The bands have a gap of 2.55 eV, against a gap of 2.55 eV without spin–orbit coupling.", "Within 0.3 eV of their top, the valence bands have maxima at Γ (one valley), at the zone-boundary point k = (0, 0, 1.5) (one valley, 0.14 eV lower) and at the zone-boundary point k = (0, 0, 1.5) (one valley, 0.19 eV lower). Here k is in the reciprocal axes of the conventional cell. Valleys with a barrier of under 15 meV between them count as one. Where two bands cross, the interpolation can make the crossing look like a valley.", "The sums count the calculated bands' states within 1.2 eV of the band edges, with BoltzTraP2's limit on the Fermi function's argument (fd._FD_XMAX) set to 60. For the second set, our script finds the mean squared velocity at each energy in bins of 0.005 meV, on up to eight randomly shifted k-meshes.", "BoltzTraP2 interpolated the bands from 157 k-points that symmetry leaves distinct, and misses further points near the edges by about 1 meV. The crystal's lattice planes lie up to 9.6 Å apart, so each k-point near a band edge was put on a line of 16 across the zone, at right angles to those planes. As a check, the sums were repeated with lines of half as many, and with a Fourier series that is smoother from one line to the next, each time with other random shifts. That changes the given tables of Seebeck coefficients and conductivities by 2% or less, with a coefficient's size taken as at least 86 μV/K and at most 500.", "The highest power factor is sought among the dopings of 10¹⁷ to 10²¹ per cm³ that give the coefficient the carriers' own sign, and leave the Fermi level within 0.5 eV of the gap. At 600 and 900 K it is still rising at one of those limits."]}, "run_times": {"this_property": ["r²SCAN+SOC single point with band energies, 3 runs (20 atoms, 32 k-points): from 17 s (bands at 28 k-points) to 48 s (bands at 111 k-points) on 16 vCPUs, summing to 97 s.", "BoltzTraP2, band interpolation and Boltzmann transport, 3 runs (20 atoms, 18 bands): from 24 s (81 irreducible k-points) to 25 s (157 irreducible k-points) on 4 vCPUs (AMD EPYC), summing to 73 s.", "BoltzTraP2, band interpolation and search for valleys (20 atoms, 18 bands, 52 irreducible k-points): 3 s on 4 vCPUs (AMD EPYC).", "Together these used 31 vCPU-minutes."]}}